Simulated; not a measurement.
{"molecule": "Ag(CNMe)", "what": "The cross section and rate for the ionisation of (methyl isocyanide)silver by electrons, with its polarisability, in the gas", "formula": "C2H3AgN", "ligands": {"CNMe": "methyl isocyanide"}, "about": "Each species is calculated as one molecule in vacuum, in its lowest form found. Molecules are chosen to fill series, and some have never been made.", "series": ["The ions of M(CNMe), in the gas", "The ions of AgL (L neutral), in the gas"], "method": {"structure": "The lowest form found of the neutral, a doublet, from starts that the learned potential OrbMol-v2 proposed. It was relaxed in ωB97X-D3(BJ), in PySCF.", "cross_section": "The binary-encounter-Bethe (BEB) model of Kim and Rudd (Phys. Rev. A 50, 3954), a formula with no fitted constant, on the binding and kinetic energies of Hartree–Fock orbitals from PySCF 2.15.1. Those are in def2-TZVP. The level with the largest share (98%) of the orbital that ωB97X-D3(BJ)'s ion lacks is moved to ωB97M-V's vertical ionisation energy, as is any that lies above that, and the others keep Hartree–Fock's energies, which are often too deep. The rates depend strongly on those levels, so they're rougher than the peak. It's the total over all the ions that a collision gives, but leaves out excitation followed by autoionisation. Orbitals of like energies are listed together. Atoms beyond Ne have that basis uncontracted, and SBKJC core potentials, after Huo and Kim (Chem. Phys. Lett. 319, 576). Ionisation from those cores is left out.", "on_G₀W₀'s_levels": "The same sum, on ωB97X-D3(BJ)'s orbitals in that basis, with their binding energies from PySCF's G₀W₀ (density-fitted, by analytic continuation), and with no level moved. Each estimates a band of the photoelectron spectrum, without spin–orbit coupling, though beyond about 20 eV a real band often breaks up into satellites. Levels that DFT puts deeper than 40 eV only keep DFT's energies, and are marked so. A level's make-up is Löwdin's, in the free atoms' orbitals. Each spin has levels of its own, which only roughly stand for the ion's multiplets.", "dipole_and_polarisability": "ωB97M-V without its VV10 term, in PySCF, with all electrons in x2c-TZVPPall and diffuse functions. The polarisability is the electronic part alone, from the dipole in small static fields."}, "checks_against_measurements": ["On 1 measured peak cross section of a transition metal's compound, BEB on Hartree–Fock's levels is off by 0.30 Å² (2.0%), but that is too few to judge. BEB on G₀W₀'s levels is off by 9.7%.", "The rates, and the cross sections away from the peak, aren't checked.", "On 23 measured first photoelectron bands of transition metals' compounds (mostly closed shells), G₀W₀ is off by a mean of 0.25 eV (2.6%) and at most 0.7 eV, which passes the limit of 5% that was set beforehand. Their deeper levels aren't checked.", "On 16 measured polarisabilities (of hydrides, halides, three metallocenes and OsO4), ωB97M-V is off by a mean of 0.31 Å³ (3.6%), which passes the limit of 6% that was set beforehand, as do its trends. It had no case like this one, so this counts as unchecked."], "vertical_ionisation_energy_eV": {"ωB97M-V": 5.47, "PBE0-D3(BJ)": 5.75, "r²SCAN-D4": 5.94, "B2GP-PLYP-D3(BJ)": 5.67, "CCSD(T)": 5.69}, "Hartree–Fock_orbitals_[binding_eV,kinetic_eV,electrons]": [[5.0, 10.4, 1, "moved to the ionisation energy"], [12.1, 81.0, 2], [13.1, 88.3, 6], [13.3, 92.3, 2], [14.1, 45.2, 4], [15.9, 50.2, 2], [18.2, 29.0, 4], [20.9, 43.4, 2], [28.8, 43.9, 2], [35.6, 58.7, 2], [73.7, 75.6, 6], [115.4, 50.6, 2], [308.0, 436.1, 4], [425.5, 601.7, 2]], "BEB_cross_section_Å²": {"8 eV": 1.31, "10 eV": 2.08, "12 eV": 2.6, "15 eV": 3.58, "20 eV": 5.6, "30 eV": 8.6, "50 eV": 11.0, "70 eV": 11.5, "100 eV": 11.3, "200 eV": 9.24, "500 eV": 5.64, "1000 eV": 3.48}, "its_peak": {"eV": 74, "Å²": 11.5}, "BEB_rate_coefficient_for_Maxwellian_electrons_m³_per_s": {"kT = 2 eV": {"value": 2.7e-15, "with_the_methods'_highest_and_lowest_ionisation_energies": [1.9e-15, 2.7e-15]}, "kT = 3 eV": {"value": 9.2e-15, "with_the_methods'_highest_and_lowest_ionisation_energies": [7e-15, 9.2e-15]}, "kT = 5 eV": {"value": 3e-14, "with_the_methods'_highest_and_lowest_ionisation_energies": [2.6e-14, 3e-14]}, "kT = 10 eV": {"value": 1e-13, "with_the_methods'_highest_and_lowest_ionisation_energies": [9.4e-14, 1e-13]}}, "on_G₀W₀'s_levels": {"G₀W₀_levels_[binding_eV,kinetic_eV,electrons,make-up]": [[5.5, 14.9, 1, "80% Ag 5s"], [10.1, 82.8, 1, "77% Ag 4d"], [10.3, 83.2, 1, "78% Ag 4d"], [10.9, 91.1, 6, "98% Ag 4d"], [11.1, 91.2, 2, "99% Ag 4d"], [13.2, 40.6, 2, "40% C 2p, 38% N 2p"], [13.4, 40.1, 2, "42% N 2p, 40% C 2p"], [13.9, 45.8, 2, "40% C 2p, 28% C 2s"], [17.1, 29.8, 4, "51% C 2p, 23% H 1s"], [19.2, 43.9, 2, "33% C 2p, 24% N 2p"], [25.6, 45.8, 2, "40% C 2s, 37% N 2p"], [30.5, 59.1, 2, "50% N 2s, 25% C 2s"], [64.0, 76.2, 6, "100% Ag 4p", "DFT's"], [101.8, 51.5, 2, "100% Ag 4s", "DFT's"], [281.8, 435.5, 4, "99% C 1s", "DFT's"], [394.0, 601.1, 2, "99% N 1s", "DFT's"]], "BEB_cross_section_Å²": {"8 eV": 1.06, "10 eV": 1.72, "12 eV": 2.52, "15 eV": 4.06, "20 eV": 6.64, "30 eV": 10.2, "50 eV": 13.0, "70 eV": 13.5, "100 eV": 13.2, "200 eV": 10.7, "500 eV": 6.5, "1000 eV": 4.0}, "its_peak": {"eV": 74, "Å²": 13.5}, "BEB_rate_coefficient_for_Maxwellian_electrons_m³_per_s": {"kT = 2 eV": 2.3e-15, "kT = 3 eV": 8.8e-15, "kT = 5 eV": 3.2e-14, "kT = 10 eV": 1.2e-13}, "agreement": "Its first level, at 5.52 eV, is 1% above ωB97M-V's vertical ionisation energy. Its peak is 17% above that on Hartree–Fock's levels, and its rate at kT = 3 eV is 4% below theirs."}, "in_ωB97M-V": {"dipole_moment_D": 6.73, "mean_polarisability_Å³": 16.4}, "atoms_in_ωB97X-D3(BJ)_Å": "Ag 0.000 0.000 0.000; C 1.214 0.380 -1.922; N 1.462 1.087 -2.807; C 1.745 1.978 -3.882; H 2.805 2.232 -3.870; H 1.149 2.884 -3.763; H 1.494 1.495 -4.826", "run_times": ["ωB97X-D3(BJ) relaxations of a neutral species, with its vibrations, and its single points in four functionals and with spin–orbit coupling, and its ions at that structure, its Hartree–Fock orbitals and its dipole in small fields, in PySCF (7 atoms): 886 s on 4 vCPUs (AMD EPYC).", "ωB97X-D3(BJ) single points of a neutral and its cation, with the neutral's Hartree–Fock orbitals and G0W0 levels, in PySCF (7 atoms): 45 s on 4 vCPUs (AMD EPYC)."]}